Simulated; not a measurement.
{"material": "amorphous La₂Si₂O₇ on InAlAs₂", "family": "amorphous insulators on silicon, germanium and other cubic channels", "design": {"channel": "InAlAs2", "host": "Si", "guest": "La", "share": 0.5, "nitrogen": 0}, "what": "one periodic stack of amorphous La₂Si₂O₇ and InAlAs₂(001), with two interfaces", "formula": "Al24In24La26As40O103Si26", "method": "A stack is periodic, with two abrupt interfaces on InAlAs₂(001), and has no native oxide, interlayer, hydrogen or fixed charge. Both of the channel's faces end in Al and In. The insulator has just enough extra anions to take the electrons of the faces' cut bonds. The channel is an unstrained, ordered cell of eight atoms, and not a random alloy. The insulator was melted and quenched between the faces by the learned potential PET-MAD, with every mass set to 25 u, under restraints that keep the channel whole, its back bonds free of anions, the anions apart and the film unpolarised. Then r²SCAN relaxed it for up to about eight steps at one k-point, with the channel's inner planes held, and lined up the two sides by the potentials at their atoms. The insulator's edges are medians over 6 cells of the glass alone, which PET-MAD quenched and r²SCAN relaxed. They are from PBE0 with 1/ε∞ of exact exchange, in one snapshot of PET-MAD's zero-point and 300 K vibrations. The channel's edges are HSE06's at r²SCAN's lattice, with the valence edge raised as spin–orbit coupling raises r²SCAN's. The code is our DFT code, but for the channel's lattice and spin–orbit shift and the glass's ε∞, which are VASP's.", "check_against_measurements": {"summary": "This method failed its check, against internal photoemission from one group on 12 channels and photoemission from seven groups on silicon. Between channels, a change in the insulator's conduction edge over the channel's valence edge was 0.68 eV off (root mean square), where 0.5 was allowed and predicting no change gives 0.70. A change of insulator was 0.69 eV off for electrons, against 0.64, and 0.87 for holes, against 0.92. Without silica, both were about twice as far off as predicting no change. Against internal photoemission, the conduction edges of insulators other than silica lay 0.5 eV too low on silicon, on average, and 0.5 eV too high on germanium. Barriers for holes were 0.7 eV too high on average, and Al₂O₃'s and HfO₂'s on silicon 0.9 to 2.3 eV too high. Nine of the alloy channels weren't compared, SiGe among them. The channel's gap, which the barrier for electrons subtracts, is unchecked, as are the density, the permittivity and the bonds.", "properties": {}}, "caveats": ["The potential feels no long-range field, and it sets where the ions near the interface end up, and so the interface's dipole. Melting eight pairs again in r²SCAN moved their mean barriers by up to 0.7 eV, and the standard errors leave that out.", "A stack has a gap if r²SCAN gives it over 0.3 eV at its one k-point. The others are averaged in, and the mean is unsound if they are the majority.", "By our own rule, a cell is partly crystallised if its cations' strongest Bragg peak is over half a perfect crystal's. Glassy ones have 0.15 to 0.4 of it, and some lie between.", "The hybrid's gaps of these glasses can miss those of real films by about 2 eV either way. Silica's is 9.9 eV against a measured 8.9 (Afanas'ev and Stesmans, 2000)."], "this_stack": {"electron_barrier_ev": 2.209, "hole_barrier_ev": 3.183, "r2scan_gap_at_one_k_point_ev": 1.892}, "mean_of_all_stacks": {"electron_barrier_ev": 2.53, "hole_barrier_ev": 2.861, "percent_with_a_gap": 100.0}, "partly_crystallised": false, "strongest_bragg_peak_of_the_cations": 0.158, "mean_atom_of_the_channel_faces": {"bonds_to_insulator_anions": 2.125, "bonds_to_insulator_cations": 0.0, "bonds_along_the_face": 0.0, "share_with_under_four_bonds": 0.0}, "largest_force_left_ev_angstrom": 0.065, "quench_ps": 13.8, "structure_from_learned_potential": {"lattice_angstrom": [[11.771, 0.0, 0.0], [0.0, 11.771, 0.0], [0.0, 0.0, 33.297]], "sites_fractional": [["Al", 0.0328, 0.9594, 0.4584], ["In", 0.1981, 0.2104, 0.4449], ["Al", 0.0034, 0.5326, 0.4364], ["In", 0.2332, 0.7219, 0.4338], ["Al", 0.5346, 0.0324, 0.4497], ["In", 0.7447, 0.2257, 0.435], ["Al", 0.5111, 0.5138, 0.4436], ["In", 0.732, 0.7417, 0.4341], ["As", 0.1001, 0.3705, 0.4007], ["As", 0.3839, 0.1302, 0.4056], ["As", 0.1165, 0.8755, 0.3969], ["As", 0.39, 0.6164, 0.3958], ["As", 0.6137, 0.3752, 0.3996], ["As", 0.8988, 0.1121, 0.3988], ["As", 0.6015, 0.8854, 0.3989], ["As", 0.881, 0.6361, 0.3905], ["Al", 0.9919, 0.2454, 0.3538], ["In", 0.2565, 0.0045, 0.3552], ["Al", 0.0034, 0.7578, 0.351], ["In", 0.2438, 0.4894, 0.3545], ["Al", 0.4955, 0.2501, 0.3554], ["In", 0.7528, 0.0035, 0.3544], ["Al", 0.4982, 0.7521, 0.3532], ["In", 0.746, 0.4952, 0.3522], ["As", 0.1142, 0.125, 0.3093], ["As", 0.3858, 0.375, 0.3093], ["As", 0.1142, 0.625, 0.3093], ["As", 0.3858, 0.875, 0.3093], ["As", 0.6142, 0.125, 0.3093], ["As", 0.8858, 0.375, 0.3093], ["As", 0.6142, 0.625, 0.3093], ["As", 0.8858, 0.875, 0.3093], ["Al", 0.0, 0.0, 0.2651], ["In", 0.25, 0.25, 0.2651], ["Al", 0.0, 0.5, 0.2651], ["In", 0.25, 0.75, 0.2651], ["Al", 0.5, 0.0, 0.2651], ["In", 0.75, 0.25, 0.2651], ["Al", 0.5, 0.5, 0.2651], ["In", 0.75, 0.75, 0.2651], ["As", 0.1142, 0.375, 0.2209], ["As", 0.3858, 0.125, 0.2209], ["As", 0.1142, 0.875, 0.2209], ["As", 0.3858, 0.625, 0.2209], ["As", 0.6142, 0.375, 0.2209], ["As", 0.8858, 0.125, 0.2209], ["As", 0.6142, 0.875, 0.2209], ["As", 0.8858, 0.625, 0.2209], ["Al", 0.0, 0.25, 0.1768], ["In", 0.25, 0.0, 0.1768], ["Al", 0.0, 0.75, 0.1768], ["In", 0.25, 0.5, 0.1768], ["Al", 0.5, 0.25, 0.1768], ["In", 0.75, 0.0, 0.1768], ["Al", 0.5, 0.75, 0.1768], ["In", 0.75, 0.5, 0.1768], ["As", 0.1142, 0.125, 0.1326], ["As", 0.3858, 0.375, 0.1326], ["As", 0.1142, 0.625, 0.1326], ["As", 0.3858, 0.875, 0.1326], ["As", 0.6142, 0.125, 0.1326], ["As", 0.8858, 0.375, 0.1326], ["As", 0.6142, 0.625, 0.1326], ["As", 0.8858, 0.875, 0.1326], ["Al", 0.0109, 0.994, 0.0885], ["In", 0.2542, 0.2481, 0.0855], ["Al", 0.9994, 0.497, 0.0879], ["In", 0.2569, 0.7437, 0.0887], ["Al", 0.5011, 0.0027, 0.0893], ["In", 0.7614, 0.2448, 0.0878], ["Al", 0.5039, 0.4952, 0.0889], ["In", 0.7547, 0.748, 0.089], ["As", 0.0973, 0.3594, 0.0449], ["As", 0.418, 0.1384, 0.0397], ["As", 0.1358, 0.8769, 0.0426], ["As", 0.3922, 0.6154, 0.0441], ["As", 0.6326, 0.3835, 0.0453], ["As", 0.9071, 0.1224, 0.0449], ["As", 0.6108, 0.871, 0.0473], ["As", 0.894, 0.6347, 0.0416], ["Al", 0.022, 0.2048, 0.9833], ["In", 0.3177, 0.9698, 0.0059], ["Al", 0.0324, 0.7391, 0.9978], ["In", 0.2171, 0.5126, 0.0121], ["Al", 0.5603, 0.2615, 0.9913], ["In", 0.7516, 0.004, 0.0116], ["Al", 0.5113, 0.7402, 0.0002], ["In", 0.7313, 0.5383, 0.9998], ["Si", 0.4848, 0.1986, 0.5936], ["Si", 0.0866, 0.7792, 0.6707], ["La", 0.1543, 0.2408, 0.7551], ["O", 0.9555, 0.6768, 0.7555], ["Si", 0.4168, 0.3805, 0.7309], ["Si", 0.7054, 0.1775, 0.7958], ["O", 0.409, 0.3175, 0.5906], ["O", 0.1674, 0.667, 0.6796], ["O", 0.9652, 0.7449, 0.6544], ["O", 0.0801, 0.0953, 0.4721], ["O", 0.6598, 0.9307, 0.6191], ["La", 0.4889, 0.9068, 0.8961], ["La", 0.0251, 0.6218, 0.5248], ["O", 0.0377, 0.0319, 0.6813], ["La", 0.2355, 0.7834, 0.9355], ["Si", 0.2143, 0.5734, 0.6478], ["O", 0.1612, 0.0346, 0.7501], ["O", 0.6437, 0.1132, 0.469], ["O", 0.2785, 0.4347, 0.9593], ["O", 0.0799, 0.3127, 0.9517], ["La", 0.5214, 0.7473, 0.5124], ["O", 0.4467, 0.4639, 0.8601], ["O", 0.7006, 0.483, 0.8787], ["La", 0.8567, 0.187, 0.7008], ["O", 0.5231, 0.3469, 0.701], ["La", 0.3355, 0.3065, 0.8452], ["O", 0.4302, 0.3516, 0.7781], ["O", 0.7808, 0.8693, 0.6785], ["O", 0.5125, 0.35, 0.9549], ["O", 0.3246, 0.7878, 0.4875], ["O", 0.1385, 0.2897, 0.5853], ["O", 0.5057, 0.7119, 0.8949], ["O", 0.2716, 0.7988, 0.789], ["Si", 0.7351, 0.588, 0.5866], ["O", 0.6836, 0.7143, 0.5916], ["La", 0.1368, 0.6511, 0.7624], ["Si", 0.4721, 0.056, 0.8078], ["La", 0.0209, 0.2314, 0.8678], ["O", 0.9225, 0.4116, 0.8838], ["Si", 0.06, 0.4208, 0.6935], ["O", 0.7511, 0.0908, 0.9063], ["O", 0.1465, 0.4561, 0.6559], ["O", 0.3465, 0.5415, 0.6525], ["Si", 0.4344, 0.5969, 0.687], ["O", 0.7684, 0.2978, 0.4932], ["La", 0.5173, 0.7891, 0.6263], ["Si", 0.276, 0.6626, 0.5656], ["Si", 0.2066, 0.34, 0.936], ["O", 0.6383, 0.4979, 0.5728], ["La", 0.3189, 0.3945, 0.5289], ["O", 0.9434, 0.2292, 0.5552], ["O", 0.8993, 0.179, 0.9544], ["O", 0.7805, 0.5437, 0.6318], ["O", 0.7209, 0.7936, 0.4962], ["O", 0.4084, 0.7298, 0.6916], ["O", 0.4474, 0.1558, 0.638], ["O", 0.6171, 0.2326, 0.5897], ["O", 0.1286, 0.1021, 0.9741], ["O", 0.4144, 0.8278, 0.975], ["Si", 0.0134, 0.3406, 0.5714], ["O", 0.6857, 0.5682, 0.7591], ["La", 0.5913, 0.4058, 0.6356], ["La", 0.0814, 0.5611, 0.8811], ["O", 0.6618, 0.7892, 0.7558], ["La", 0.8146, 0.6924, 0.7164], ["O", 0.1515, 0.8723, 0.6429], ["Si", 0.2114, 0.1008, 0.9348], ["Si", 0.8006, 0.4281, 0.9063], ["O", 0.7467, 0.3075, 0.9203], ["O", 0.7926, 0.97, 0.5412], ["O", 0.1756, 0.5814, 0.8248], ["O", 0.2125, 0.7836, 0.5559], ["La", 0.621, 0.449, 0.8159], ["O", 0.913, 0.7909, 0.54], ["O", 0.9053, 0.9274, 0.8949], ["O", 0.9156, 0.6964, 0.8939], ["La", 0.4538, 0.514, 0.9287], ["O", 0.6958, 0.1856, 0.7467], ["La", 0.1994, 0.9493, 0.8323], ["O", 0.5539, 0.9303, 0.6874], ["O", 0.8071, 0.5157, 0.9441], ["O", 0.1377, 0.6455, 0.9821], ["O", 0.6839, 0.6622, 0.8285], ["O", 0.4755, 0.8883, 0.564], ["La", 0.8487, 0.8571, 0.6049], ["Si", 0.2355, 0.8577, 0.5154], ["O", 0.9529, 0.1944, 0.7631], ["O", 0.5997, 0.6446, 0.974], ["O", 0.2898, 0.9802, 0.5311], ["O", 0.3632, 0.1059, 0.8324], ["O", 0.4586, 0.4558, 0.4872], ["O", 0.235, 0.2397, 0.5053], ["Si", 0.7793, 0.9558, 0.9123], ["O", 0.9375, 0.4823, 0.6833], ["La", 0.531, 0.1411, 0.7061], ["La", 0.7372, 0.4808, 0.5017], ["O", 0.1544, 0.2768, 0.8197], ["O", 0.0423, 0.4355, 0.5394], ["Si", 0.979, 0.814, 0.9046], ["O", 0.4945, 0.9274, 0.8222], ["La", 0.7455, 0.1587, 0.5379], ["O", 0.6852, 0.8834, 0.8885], ["O", 0.116, 0.8823, 0.4952], ["O", 0.9991, 0.998, 0.6025], ["Si", 0.4292, 0.9915, 0.5374], ["Si", 0.8627, 0.4372, 0.6448], ["O", 0.9427, 0.9802, 0.7509], ["La", 0.7088, 0.6817, 0.8963], ["O", 0.9062, 0.528, 0.4757], ["O", 0.2681, 0.6195, 0.9039], ["O", 0.3187, 0.8479, 0.8741], ["O", 0.5554, 0.5869, 0.6644], ["O", 0.4105, 0.6731, 0.573], ["O", 0.675, 0.1662, 0.9771], ["O", 0.1848, 0.3768, 0.8894], ["O", 0.4454, 0.0492, 0.7596], ["O", 0.7393, 0.2961, 0.8155], ["O", 0.0894, 0.8382, 0.7159], ["Si", 0.9294, 0.0756, 0.7877], ["Si", 0.0963, 0.9997, 0.6362], ["O", 0.0973, 0.8144, 0.8797], ["O", 0.7082, 0.0868, 0.6738], ["Si", 0.6366, 0.6794, 0.7835], ["O", 0.3133, 0.302, 0.7117], ["O", 0.111, 0.4522, 0.7361], ["O", 0.0506, 0.2842, 0.6883], ["O", 0.6112, 0.6161, 0.462], ["O", 0.8959, 0.9131, 0.4711], ["O", 0.0189, 0.0624, 0.8233], ["O", 0.2828, 0.2225, 0.9329], ["O", 0.0165, 0.8134, 0.9524], ["O", 0.1945, 0.0862, 0.6234], ["O", 0.8005, 0.0779, 0.8048], ["O", 0.5817, 0.1395, 0.8147], ["O", 0.7716, 0.9196, 0.9588], ["O", 0.2426, 0.576, 0.5307], ["O", 0.4845, 0.9645, 0.4936], ["O", 0.1956, 0.6206, 0.6035], ["La", 0.3605, 0.6679, 0.8412], ["La", 0.1139, 0.1164, 0.5427], ["Si", 0.0632, 0.9715, 0.726], ["O", 0.4972, 0.6711, 0.7874], ["Si", 0.6783, 0.9536, 0.667], ["Si", 0.8328, 0.8679, 0.5112], ["O", 0.7771, 0.3393, 0.66], ["O", 0.9447, 0.3943, 0.61], ["O", 0.1479, 0.0919, 0.8918], ["O", 0.3005, 0.9974, 0.942], ["La", 0.2559, 0.2622, 0.6414], ["O", 0.4008, 0.5194, 0.7258], ["La", 0.4534, 0.8411, 0.7515], ["O", 0.1093, 0.6164, 0.458], ["O", 0.8363, 0.5754, 0.555], ["O", 0.453, 0.1165, 0.5554], ["Si", 0.7692, 0.1876, 0.9407]]}, "structure_after_r2scan": {"lattice_angstrom": [[11.771, 0.0, 0.0], [0.0, 11.771, 0.0], [0.0, 0.0, 33.297]], "sites_fractional": [["Al", 0.0284, 0.9472, 0.458], ["In", 0.1899, 0.1991, 0.4456], ["Al", 0.9997, 0.5273, 0.4355], ["In", 0.2307, 0.7155, 0.4344], ["Al", 0.53, 0.0246, 0.449], ["In", 0.739, 0.2204, 0.4352], ["Al", 0.5033, 0.5087, 0.4427], ["In", 0.7267, 0.7365, 0.4342], ["As", 0.0991, 0.3645, 0.401], ["As", 0.3801, 0.1284, 0.406], ["As", 0.1161, 0.8694, 0.3966], ["As", 0.387, 0.6151, 0.3948], ["As", 0.6102, 0.3712, 0.3994], ["As", 0.8966, 0.1115, 0.3992], ["As", 0.5997, 0.8814, 0.3981], ["As", 0.877, 0.6339, 0.3905], ["Al", 0.9895, 0.2435, 0.3536], ["In", 0.2551, 0.0023, 0.3555], ["Al", 0.0007, 0.7547, 0.351], ["In", 0.2411, 0.4862, 0.3546], ["Al", 0.4927, 0.2474, 0.3553], ["In", 0.752, 0.0016, 0.3547], ["Al", 0.4962, 0.75, 0.3528], ["In", 0.7434, 0.4921, 0.3524], ["As", 0.1142, 0.125, 0.3093], ["As", 0.3858, 0.375, 0.3093], ["As", 0.1142, 0.625, 0.3093], ["As", 0.3858, 0.875, 0.3093], ["As", 0.6142, 0.125, 0.3093], ["As", 0.8858, 0.375, 0.3093], ["As", 0.6142, 0.625, 0.3093], ["As", 0.8858, 0.875, 0.3093], ["Al", 0.0, 0.0, 0.2651], ["In", 0.25, 0.25, 0.2651], ["Al", 0.0, 0.5, 0.2651], ["In", 0.25, 0.75, 0.2651], ["Al", 0.5, 0.0, 0.2651], ["In", 0.75, 0.25, 0.2651], ["Al", 0.5, 0.5, 0.2651], ["In", 0.75, 0.75, 0.2651], ["As", 0.1142, 0.375, 0.2209], ["As", 0.3858, 0.125, 0.2209], ["As", 0.1142, 0.875, 0.2209], ["As", 0.3858, 0.625, 0.2209], ["As", 0.6142, 0.375, 0.2209], ["As", 0.8858, 0.125, 0.2209], ["As", 0.6142, 0.875, 0.2209], ["As", 0.8858, 0.625, 0.2209], ["Al", 0.0, 0.25, 0.1768], ["In", 0.25, 0.0, 0.1768], ["Al", 0.0, 0.75, 0.1768], ["In", 0.25, 0.5, 0.1768], ["Al", 0.5, 0.25, 0.1768], ["In", 0.75, 0.0, 0.1768], ["Al", 0.5, 0.75, 0.1768], ["In", 0.75, 0.5, 0.1768], ["As", 0.1142, 0.125, 0.1326], ["As", 0.3858, 0.375, 0.1326], ["As", 0.1142, 0.625, 0.1326], ["As", 0.3858, 0.875, 0.1326], ["As", 0.6142, 0.125, 0.1326], ["As", 0.8858, 0.375, 0.1326], ["As", 0.6142, 0.625, 0.1326], ["As", 0.8858, 0.875, 0.1326], ["Al", 0.0102, 0.9947, 0.0878], ["In", 0.2505, 0.252, 0.0857], ["Al", 0.9992, 0.4976, 0.0881], ["In", 0.2546, 0.7454, 0.0885], ["Al", 0.4997, 0.0032, 0.0888], ["In", 0.7594, 0.2465, 0.0874], ["Al", 0.5028, 0.4956, 0.0885], ["In", 0.7528, 0.749, 0.0891], ["As", 0.0911, 0.3577, 0.0451], ["As", 0.4135, 0.1396, 0.0399], ["As", 0.1334, 0.8769, 0.0416], ["As", 0.3877, 0.6149, 0.0439], ["As", 0.6288, 0.3819, 0.0443], ["As", 0.901, 0.1197, 0.043], ["As", 0.6049, 0.8667, 0.0472], ["As", 0.8883, 0.6323, 0.0417], ["Al", 0.0077, 0.1866, 0.98], ["In", 0.3173, 0.9686, 0.0049], ["Al", 0.0245, 0.738, 0.9989], ["In", 0.2106, 0.513, 0.0125], ["Al", 0.5514, 0.2581, 0.9917], ["In", 0.7425, 0.9996, 0.0099], ["Al", 0.506, 0.7375, 0.999], ["In", 0.7256, 0.5377, 0.9987], ["Si", 0.4739, 0.191, 0.5927], ["Si", 0.073, 0.7683, 0.6711], ["La", 0.1416, 0.2299, 0.7549], ["O", 0.9344, 0.6612, 0.754], ["Si", 0.4041, 0.3707, 0.7297], ["Si", 0.691, 0.1709, 0.7945], ["O", 0.3972, 0.3088, 0.5892], ["O", 0.1544, 0.6563, 0.6801], ["O", 0.9534, 0.7339, 0.6531], ["O", 0.0738, 0.0828, 0.4723], ["O", 0.6518, 0.9237, 0.6174], ["La", 0.479, 0.9009, 0.8945], ["La", 0.0194, 0.6147, 0.5243], ["O", 0.0227, 0.0206, 0.6819], ["La", 0.2246, 0.7838, 0.936], ["Si", 0.2024, 0.5645, 0.6477], ["O", 0.147, 0.0227, 0.7502], ["O", 0.6387, 0.1061, 0.4681], ["O", 0.2635, 0.4309, 0.9595], ["O", 0.0662, 0.3021, 0.9527], ["La", 0.5172, 0.7384, 0.5136], ["O", 0.4311, 0.4568, 0.8601], ["O", 0.6863, 0.4758, 0.8791], ["La", 0.846, 0.181, 0.7], ["O", 0.5082, 0.3368, 0.6988], ["La", 0.3191, 0.3008, 0.8452], ["O", 0.4184, 0.3424, 0.777], ["O", 0.7624, 0.8487, 0.6767], ["O", 0.5017, 0.3448, 0.955], ["O", 0.3194, 0.7797, 0.4881], ["O", 0.1277, 0.2788, 0.585], ["O", 0.4951, 0.7075, 0.8943], ["O", 0.2538, 0.7893, 0.7885], ["Si", 0.7257, 0.5802, 0.5851], ["O", 0.6712, 0.7054, 0.5898], ["La", 0.1145, 0.6393, 0.7635], ["Si", 0.4551, 0.0513, 0.8048], ["La", 0.0085, 0.2269, 0.8682], ["O", 0.9102, 0.4071, 0.8835], ["Si", 0.0486, 0.4105, 0.6925], ["O", 0.7259, 0.0879, 0.9044], ["O", 0.1345, 0.4468, 0.6549], ["O", 0.3347, 0.5313, 0.6519], ["Si", 0.4225, 0.5876, 0.6861], ["O", 0.7594, 0.291, 0.4933], ["La", 0.5064, 0.7812, 0.6259], ["Si", 0.2678, 0.6562, 0.5663], ["Si", 0.1924, 0.3339, 0.9371], ["O", 0.631, 0.4892, 0.5704], ["La", 0.3071, 0.3879, 0.5274], ["O", 0.9343, 0.2215, 0.5539], ["O", 0.8875, 0.1608, 0.9499], ["O", 0.7694, 0.5361, 0.6307], ["O", 0.7146, 0.7868, 0.4962], ["O", 0.3956, 0.7206, 0.6902], ["O", 0.4359, 0.1468, 0.6368], ["O", 0.6062, 0.2263, 0.5895], ["O", 0.1171, 0.0884, 0.9709], ["O", 0.4086, 0.8259, 0.9741], ["Si", 0.0049, 0.3325, 0.5702], ["O", 0.6619, 0.5556, 0.7573], ["La", 0.579, 0.3996, 0.6339], ["La", 0.0663, 0.558, 0.8851], ["O", 0.6419, 0.7766, 0.7536], ["La", 0.7939, 0.675, 0.7146], ["O", 0.1394, 0.8625, 0.644], ["Si", 0.2051, 0.0954, 0.9333], ["Si", 0.7888, 0.4245, 0.9063], ["O", 0.739, 0.3052, 0.9228], ["O", 0.7902, 0.9657, 0.5388], ["O", 0.1534, 0.5781, 0.8272], ["O", 0.2073, 0.7789, 0.5568], ["La", 0.6051, 0.44, 0.8157], ["O", 0.9075, 0.7844, 0.5394], ["O", 0.8921, 0.9318, 0.8973], ["O", 0.9033, 0.7009, 0.8938], ["La", 0.4426, 0.5086, 0.9286], ["O", 0.6839, 0.1815, 0.7455], ["La", 0.1864, 0.9449, 0.8314], ["O", 0.5406, 0.9221, 0.6851], ["O", 0.8, 0.5163, 0.9427], ["O", 0.1276, 0.6437, 0.982], ["O", 0.6672, 0.6497, 0.8263], ["O", 0.4641, 0.8798, 0.5633], ["La", 0.8395, 0.8454, 0.6041], ["Si", 0.2292, 0.8495, 0.5155], ["O", 0.9395, 0.1843, 0.762], ["O", 0.5921, 0.6399, 0.9727], ["O", 0.2821, 0.974, 0.5298], ["O", 0.3452, 0.1037, 0.8281], ["O", 0.4438, 0.4507, 0.485], ["O", 0.2249, 0.2294, 0.5057], ["Si", 0.7604, 0.9535, 0.91], ["O", 0.9251, 0.4702, 0.6821], ["La", 0.5226, 0.1312, 0.7044], ["La", 0.7331, 0.4746, 0.5005], ["O", 0.14, 0.2739, 0.8189], ["O", 0.0379, 0.4275, 0.5386], ["Si", 0.9665, 0.8176, 0.9061], ["O", 0.4745, 0.923, 0.8201], ["La", 0.7335, 0.1512, 0.5379], ["O", 0.6762, 0.8779, 0.8831], ["O", 0.1092, 0.8699, 0.4951], ["O", 0.9875, 0.9881, 0.6031], ["Si", 0.4215, 0.9835, 0.5361], ["Si", 0.8513, 0.4282, 0.643], ["O", 0.9285, 0.9688, 0.7521], ["La", 0.698, 0.6768, 0.8938], ["O", 0.9026, 0.5212, 0.4748], ["O", 0.2555, 0.6178, 0.9053], ["O", 0.3068, 0.8442, 0.8737], ["O", 0.5443, 0.5789, 0.6638], ["O", 0.402, 0.6644, 0.5744], ["O", 0.6658, 0.1616, 0.9772], ["O", 0.1689, 0.3705, 0.8904], ["O", 0.43, 0.0417, 0.7564], ["O", 0.7239, 0.2883, 0.8153], ["O", 0.0715, 0.826, 0.7164], ["Si", 0.9143, 0.0674, 0.7876], ["Si", 0.0838, 0.9895, 0.6372], ["O", 0.0855, 0.8202, 0.8817], ["O", 0.7029, 0.0723, 0.6742], ["Si", 0.6161, 0.6681, 0.7817], ["O", 0.2993, 0.2927, 0.7112], ["O", 0.0979, 0.4433, 0.7353], ["O", 0.0409, 0.2737, 0.6876], ["O", 0.6054, 0.6084, 0.462], ["O", 0.8911, 0.8978, 0.4688], ["O", 0.0038, 0.0574, 0.8235], ["O", 0.2722, 0.2192, 0.9341], ["O", 0.0025, 0.8126, 0.9539], ["O", 0.1824, 0.0762, 0.6249], ["O", 0.7846, 0.0705, 0.8039], ["O", 0.5656, 0.133, 0.8121], ["O", 0.7394, 0.9157, 0.956], ["O", 0.2345, 0.5718, 0.5307], ["O", 0.4793, 0.9569, 0.4928], ["O", 0.185, 0.6146, 0.6036], ["La", 0.3421, 0.6638, 0.8415], ["La", 0.1023, 0.1057, 0.5434], ["Si", 0.0475, 0.9599, 0.7265], ["O", 0.4773, 0.6635, 0.787], ["Si", 0.6673, 0.9416, 0.6657], ["Si", 0.828, 0.8605, 0.51], ["O", 0.7649, 0.3301, 0.6573], ["O", 0.9339, 0.3881, 0.608], ["O", 0.1457, 0.0901, 0.8896], ["O", 0.2985, 0.996, 0.9409], ["La", 0.2452, 0.2528, 0.6412], ["O", 0.3895, 0.5099, 0.7249], ["La", 0.4344, 0.8321, 0.7505], ["O", 0.1053, 0.6108, 0.4573], ["O", 0.8296, 0.5708, 0.5544], ["O", 0.4479, 0.1081, 0.5541], ["Si", 0.7555, 0.1803, 0.9394]]}, "definitions": "The barrier for holes is the channel's valence edge less the insulator's, and that for electrons is the insulator's conduction edge less the channel's. By our own rule, the glass's valence edge passes over one filled level for every 20 anions, which in oxides usually puts it 0.2 to 0.7 eV under the highest, and with nitrogen can put it further. Its conduction edge passes over up to as many empty levels that are spread over fewer than ten atoms.", "run_times": ["r²SCAN and HSE06 on the channel's crystal in our DFT code (8 atoms): 322 s on 16 vCPUs (Intel Xeon).", "melt, quench and vibrations of the glass with PET-MAD, 6 runs (99 atoms): 2,179 to 2,580 s each on 4 vCPUs (AMD EPYC).", "r²SCAN relaxation of the glass in our DFT code, 6 runs (99 atoms): 121 to 336 s each on 16 vCPUs (AMD EPYC, Intel Xeon).", "levels of the glass in our DFT code, once with HSE06 and twice with dielectric-dependent PBE0, 6 runs (99 atoms): 197 to 767 s each on 16 vCPUs (AMD EPYC, Intel Xeon).", "melt and quench of the insulator on the channel with PET-MAD, 10 runs (243 atoms): 858 to 1,588 s each on 16 vCPUs (AMD EPYC, Intel Xeon).", "r²SCAN relaxation of the stack in our DFT code, 10 runs (243 atoms): 388 to 1,106 s each on 16 vCPUs (AMD EPYC, Intel Xeon)."]}